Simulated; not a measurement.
{"formula": "Ca6FeN5", "space_group": "P6_3/mcm", "property": "surface energy and band edges", "of": {"face": "(1 0 -1 0)", "termination": "half a plane of N, with half a plane of Ca2FeN at 1.55 Å, half a plane of N at 3.08 Å and N at 3.33 Å beneath it as cut"}, "method": {"name": "r²SCAN on a slab", "program": "dft"}, "notes": ["The cut isn't flat, but goes round some atoms.", "The cut breaks 21.1 Ca–N (2.41 to 2.80 Å) bonds per nm², for the two new faces together.", "The slab is bare and stoichiometric. A learned potential (PET-OMat) chose its cut and starting positions, from which r²SCAN relaxed it.", "The remaining notes are on the crystal's structure and ground state.", "r²SCAN can choose the wrong magnetic order, or give one to a crystal that really has none."], "caution": "Some of these results are doubtful; see the notes after them.", "structure": {"cell": {"a": 6.211, "c": 12.182}, "sites": [["Ca", "12k", 0.3994, 0, 0.1207], ["Fe", "2a", 0, 0, 0.25], ["N", "4d", "1/3", "2/3", 0], ["N", "6g", 0.7122, 0, 0.25]], "relaxed_in": "r²SCAN", "starting_structure": "a calculated one from the Materials Project", "slab": {"atoms": 96, "thickness_A": 10.7, "surface_cell": {"a": 6.22, "b": 24.36, "gamma": 90.0}}}, "values": {"surface_energy_J_per_m2": null, "ionisation_energy_eV": null, "electron_affinity_eV": null}, "ground_state": {"method": "r²SCAN", "program": "dft", "energy_above_hull_meV_per_atom": 0, "magnetic_order": "antiferromagnetic"}, "notes_on_the_results": {"notes": ["More than 3.5 Å below the face, neighbouring atoms move 0.5 Å against each other as the slab relaxes, so it may no longer be a piece of this crystal. So its figures are unreliable, and none is given as a value.", "The remaining notes are on the crystal's structure and ground state.", "A distortion to a lower symmetry shifts atoms by up to 0.10 Å, which is averaged out in the structure that is given.", "Without a U, the gap in r²SCAN of a compound with moments on an open d shell can be several times too narrow."], "on_the_method": {"known_error": "None applies, since it gives no value."}}, "run_times": {"this_property": ["The learned potential PET-OMat, first guess at the structure, which DFT may not use (96 atoms): 12 s on 4 vCPUs (Intel Xeon).", "The learned potential PET-OMat, screening and relaxations of candidate slabs, 5 runs: from 10 s (at most 96 atoms) to 12 min (at most 200 atoms, 2 faces) on 16 vCPUs (AMD EPYC), summing to 28 min.", "r²SCAN relaxation in a fixed cell, 3 runs (96 atoms, spin-polarised, cell with vacuum): from 4.2 min (8 k-points, 10 steps) to 21 min (4 k-points, 16 steps) on 16 vCPUs, summing to 35 min.", "r²SCAN relaxation in a fixed cell, 7 runs (spin-polarised, cell with vacuum): from 6.1 min (192 atoms, 8 k-points, 5 steps) to 33 min (288 atoms, 9 k-points, 9 steps) on 32 vCPUs, summing to 2.1 h.", "r²SCAN single point, 12 runs (spin-polarised): from 50 s (96 atoms, 3 k-points, cell with vacuum) to 19 min (288 atoms, 4 k-points, cell with vacuum) on 16 vCPUs, summing to 74 min.", "r²SCAN single point, 2 runs (spin-polarised): 10 min (96 atoms, 192 k-points) and 15 min (192 atoms, 16 k-points, cell with vacuum) on 32 vCPUs (AMD EPYC).", "r²SCAN single point with band energies, 4 runs (spin-polarised): from 30 s (48 atoms, 8 k-points, bands at 1 k-point) to 29 min (192 atoms, 10 k-points, bands at 14 k-points, cell with vacuum) on 16 vCPUs, summing to 60 min.", "r²SCAN single point with band energies (288 atoms, 4 k-points, bands at 14 k-points, spin-polarised, cell with vacuum): 42 min on 32 vCPUs (Intel Xeon).", "HSE06 single point with band energies (48 atoms, 8 k-points, bands at 3 k-points, spin-polarised): 4.3 min on 32 vCPUs (AMD EPYC).", "HSE06 single point, 2 runs (96 atoms, 3 k-points, spin-polarised, cell with vacuum): 13 to 14 min each on 16 vCPUs (Intel Xeon).", "r²SCAN single point, out of memory (288 atoms, 16 k-points, spin-polarised, cell with vacuum): 37 s on 16 vCPUs (Intel Xeon).", "Together these used 166 vCPU-hours.", "These runs were for 5 cuts of its faces together."]}}